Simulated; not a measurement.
{"material": "bilayer VNi₂Te₂", "family": "van der Waals bilayers", "design": {"layer": "VNi2Te2"}, "joint": "bilayer VNi₂Te₂", "method": "Two layers in vacuum, at 0 K, with their atoms and lattice relaxed in r²SCAN+rVV10 (PAW, 500 eV, and 700 eV for the lattice). They are also pressed up to 1.2 Å closer and relaxed again, and the lower minimum is kept. Stiffnesses are those between the layers' centres of mass, with each plane of atoms free to move as a whole, and that for shear is the mean of two directions. The parted layers keep the joint's lattice. Where a crystal has two unlike gaps that alternate, only one is calculated. Band gaps are found on a k-mesh, where any spin–orbit shift is r²SCAN's, and any shift to HSE06 is interpolated from a mesh that may be coarser. Energies and forces have no spin–orbit coupling or dipole correction. No other stacking, magnetic order or charge-density wave is sought.", "check_against_measurements": {"summary": "Against the shear modes of few-layer graphene, hBN and 18 stacks of chalcogenides, measured by Raman scattering or pump and probe, the mean shear stiffness was 38% off in a change between two of them, and it met the check's bar only without Bi₂Te₃ (Zhao et al., 2014), which had been set aside beforehand. It was too low in every case, and by 26 to 62% in the tellurides, among them MnBi₂Te₄ (Bartram et al., 2022), the only magnet or ternary, and one crystal's softer direction was threefold off (Froehlicher et al., 2017). Against breathing modes the normal stiffness was too low in 17 of 20 crystals, and most of its error is from Bi₂Te₃ and MnBi₂Te₄, whose measurements others contradict. The gap was 0.15 Å wider on average than 26 bulk crystals' (Crystallography Open Database), or 0.08 Å without the four whose outermost atoms are pnictogens. The work of separation missed its bar, and at 0.19 J/m² off in a change did no better than predicting none.", "properties": {"shear stiffness": {"bar": "met", "least_change_taken_as_resolved": "40%"}, "normal stiffness": {"bar": "missed, with an error in a change of 76% on all 20 crystals, against a bar of 28%, and 104% for predicting no change", "least_change_taken_as_resolved": "80%"}, "gap between the layers": {"bar": "missed, with an error in a change of 0.33 Å, against a bar of 0.15, and 0.64 for predicting no change", "least_change_taken_as_resolved": "0.35 Å"}}, "failed": {"work of separation": "an error in a change of 0.19 J/m², against a bar of 0.10 and 0.19 for predicting no change"}}, "start": "The layers began as they lie in a library's structure of the crystal, which a learned potential had relaxed. The library doesn't list that structure as measured. Their gap began at 3.60 Å. Once relaxed, they were pressed 1.2 Å closer and relaxed again, which led to the same energy, within 0.002 J/m².", "spins": "The spins began parallel. The cell's moment is 3.16 μB.", "k_mesh": [16, 9], "values": {"normal_stiffness_GPa_per_nm": 57.4, "breathing_mode_per_cm": 22.6, "breathing_mode_share_of_rigid_motion": 1.0, "shear_stiffness_GPa_per_nm": 17.0, "shear_modes_per_cm": [11.4, 13.1], "gap_between_outermost_nuclei_angstrom": 3.388, "nearest_atoms": "Te–Te", "nearest_distance_angstrom": 3.98, "work_of_separation_J_per_m2": 0.394, "rigid_pull_angstrom_and_J_per_m2": [[-0.3605, 0.0542], [-0.1805, 0.0116], [-0.0005, 0.0], [0.1795, 0.0085], [0.3595, 0.0291], [0.5395, 0.0563], [0.7195, 0.0863], [0.8995, 0.1165], [1.0795, 0.1455]], "one_layer_as_it_lies_in_the_joint": {"method": "r²SCAN+rVV10 without spin–orbit coupling", "band_gap_eV": 0}, "bilayer": {"method": "r²SCAN+rVV10 without spin–orbit coupling", "band_gap_eV": 0}}, "structure_before_relaxing": {"lattice_angstrom": [[3.4218, 0.0, 0.0], [0.0, 6.5832, 0.0], [0.0, 0.0, 29.16]], "symbols": ["Ni", "V", "Ni", "Te", "V", "Ni", "Te", "Ni", "Te", "Te", "Ni", "Te", "V", "Ni", "Te", "V", "Ni", "Ni", "Te", "Te"], "positions_angstrom": [[0.855, 1.415, 11.338], [2.566, 2.672, 9.831], [0.855, 0.647, 9.1], [0.855, 5.968, 12.778], [2.566, 5.964, 10.604], [0.855, 3.939, 11.335], [2.566, 2.68, 12.72], [0.855, 4.707, 9.096], [0.855, 2.676, 7.656], [2.566, 5.972, 7.715], [2.566, 5.168, 17.822], [2.566, 0.615, 16.382], [0.855, 0.619, 18.556], [2.566, 2.644, 17.825], [0.855, 3.903, 16.44], [0.855, 3.911, 19.329], [2.566, 5.936, 20.06], [2.566, 1.877, 20.064], [0.855, 0.611, 21.445], [2.566, 3.907, 21.504]], "layer": [0, 0, 0, 0, 0, 0, 0, 0, 0, 0, 1, 1, 1, 1, 1, 1, 1, 1, 1, 1]}, "structure": {"lattice_angstrom": [[3.4341, 0.0, 0.0], [0.0, 6.4514, 0.0], [0.0, 0.0, 29.16]], "symbols": ["Ni", "V", "Ni", "Te", "V", "Ni", "Te", "Ni", "Te", "Te", "Ni", "Te", "V", "Ni", "Te", "V", "Ni", "Ni", "Te", "Te"], "positions_angstrom": [[0.859, 1.396, 11.441], [2.576, 2.629, 9.897], [0.859, 0.646, 9.208], [0.859, 5.85, 12.886], [2.576, 5.856, 10.737], [0.859, 3.863, 11.426], [2.576, 2.638, 12.787], [0.859, 4.62, 9.2], [0.859, 2.631, 7.744], [2.576, 5.86, 7.856], [2.576, 5.056, 17.72], [2.576, 0.602, 16.274], [0.859, 0.595, 18.424], [2.576, 2.588, 17.734], [0.859, 3.813, 16.373], [0.859, 3.822, 19.263], [2.576, 5.806, 19.953], [2.576, 1.831, 19.96], [0.859, 0.591, 21.305], [2.576, 3.82, 21.417]], "layer": [0, 0, 0, 0, 0, 0, 0, 0, 0, 0, 1, 1, 1, 1, 1, 1, 1, 1, 1, 1]}, "run_times": ["r²SCAN+rVV10 relaxation of the lattice in the DFT code, 2 runs (20 atoms): 1,228 to 1,425 s each on 16 vCPUs (AMD EPYC).", "r²SCAN+rVV10 relaxation, 3 runs (10 to 20 atoms): 70 to 312 s each on 16 vCPUs (AMD EPYC).", "r²SCAN+rVV10 single points, 78 runs (20 atoms): 61 to 373 s each on 16 vCPUs (AMD EPYC, Intel Xeon).", "r²SCAN+rVV10 band edges, 2 runs (10 to 20 atoms): 89 to 205 s each on 16 vCPUs (AMD EPYC)."]}